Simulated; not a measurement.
{"formula": "YCl3", "space_group": "C2/m", "property": "relaxed structure and ground state", "method": {"name": "PBE", "program": "VASP 6.6.1", "in_general": "The crystal is relaxed with density functional theory in VASP, a plane-wave PAW code, using PBE, a GGA functional, with spin. DFT starts from a learned potential's guess (PET-MAD or PET-OMat) where that lies near the starting structure, and from the starting structure too where the guess goes far. A few collinear magnetic orders are tried wherever a moment survives, and the relaxation keeps the starting symmetry unless such an order lowers it. All this is at 0 K, for perfectly ordered crystals, without zero-point energy, spin–orbit coupling, a Hubbard U or long-range dispersion forces. VASP gives the energies, forces and stresses, and our own optimiser moves the atoms and the cell, with the stress corrected for the finite cutoff."}, "structure": {"cell": {"a": 7.004, "b": 12.069, "c": 7.198, "beta": 108.21}, "sites": [["Y", "4g", 0, 0.1671, 0], ["Cl", "4i", 0.194, 0, 0.2195], ["Cl", "8j", 0.2418, 0.1871, 0.7813]], "relaxed_in": "PBE", "starting_structure": "a measured one from the Crystallography Open Database", "before_relaxation": {"space_group": "C2/m", "cell": {"a": 6.92, "b": 11.94, "c": 6.44, "beta": 111}, "sites": [["Y", "4g", 0, 0.166, 0], ["Cl", "4i", 0.211, 0, 0.247], ["Cl", "8j", 0.229, 0.179, 0.76]]}}, "values": {"volume_Å3_per_atom": 36.12, "density_g_per_cm3": 2.24, "formation_energy_eV_per_atom": -2.348, "band_gap_eV": 5.03, "least_direct_gap_eV": 5.08, "magnetic_order": "none"}, "measured": ["Measured at an unlisted temperature: a = 6.920 Å, b = 11.940 Å, c = 6.440 Å and β = 111.00° (Templeton and Carter, Journal of Physical Chemistry 58, 940, 1954; COD 1528118). The relaxed volume is 16.4% larger. In the measured cell, the relaxed fractional coordinates put every atom within 0.18 Å of its measured place."], "notes_on_the_results": {"notes": ["Relaxed YCl₃: space group C2/m, 8 atoms in the primitive cell, 36.12 Å³ per atom, 2.24 g/cm³", "Neighbours: Y has 6 Cl at 2.66 Å [YCl₆ octahedron, angles 81 to 97°]. Cl1 has 2 Y at 2.66 Å (99° apart). Cl2 has 2 Y at 2.66 Å (99° apart).", "The strongest bonds, judged by their lengths, form layers, and the shortest contact between those is Cl–Cl at 4.36 Å.", "Formation energy: −2.348 eV per atom, from hcp Y (space group P6_3/mmc) and Cl₂ molecules.", "Magnetism: no moments survive from a start with parallel spins.", "Band gap (PBE): 5.03 eV, indirect, from a point near k = (0, 0.5, 0) to the zone-boundary point k = (0, 1, 0). At their nearest, the two edges' k-points lie 0.26 Å⁻¹ apart. The least direct gap is 5.08 eV, at the zone-boundary point k = (0, 1, 0). Here k is in the reciprocal axes of the conventional cell."]}, "run_times": {"this_calculation": ["VASP, PBE single point (8 atoms, 3×3×3 k-mesh, spin-polarised, light settings): 23 s on 16 vCPUs (AMD EPYC).", "The learned potential PET-OMat, finite-difference Hessian to precondition DFT's relaxation, 3 runs (8 atoms): 11 to 13 s each on 4 vCPUs (AMD EPYC), summing to 35 s.", "VASP, PBE relaxation, 3 runs (8 atoms): from 66 s (3×3×3 k-mesh, 4 steps) to 2.8 min (84 k-points, 4 steps) on 16 vCPUs (AMD EPYC), summing to 5.4 min.", "VASP, PBE single point with band energies (8 atoms, 32 k-points, bands at 138 k-points): 98 s on 16 vCPUs (AMD EPYC).", "Together these used 2.0 vCPU-hours."]}}